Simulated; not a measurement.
{"formula": "K3Cd2F7", "space_group": "I4/mmm", "property": "refractive index and optical absorption", "method": {"name": "r²SCAN by independent particles, moved to HSE06's gap, without excitons, local fields, phonons or spin–orbit coupling", "program": "dft", "known_error": "In our tests on 54 crystals with direct gaps over 1.2 eV, it missed the refractive index measured below the gap by 3% on average, while Abbe numbers were about a quarter too high, and absorption near the edge was often only half the measured."}, "notes": ["The onsets rest on HSE06's gap, which is too narrow in such halides, and leave out excitons, which lower a real edge and so take back part of that error. In our tests on five, that gap lay from 1.5 eV under the measured edge of absorption to 0.3 above it.", "The remaining notes are on the crystal's structure and ground state.", "The gap of a halide in r²SCAN is typically 25 to 35% too narrow, by our tests."], "values": {"refractive_index_at_long_wavelengths": 1.44, "electronic_permittivity": 2.08, "refractive_index_at_589_nm": 1.45, "birefringence_at_long_wavelengths": 0.002, "birefringence_at_589_nm": 0.002, "abbe_number": 76, "onset_of_direct_absorption_at_1_per_μm_eV": 6.87, "onset_above_band_gap_eV": 1.32, "onset_of_direct_absorption_at_10_per_μm_eV": 7.61, "direct_absorption_at_589_nm_per_μm": 0, "efficiency_of_an_ideal_solar_cell_0.5_μm_thick_by_direct_absorption_percent": 0.0}, "structure": {"cell": {"a": 4.385, "c": 21.882}, "sites": [["K", "2a", 0, 0, 0], ["K", "4e", 0, 0, 0.184], ["Cd", "4e", 0, 0, 0.3992], ["F", "2b", 0, 0, 0.5], ["F", "4e", 0, 0, 0.2995], ["F", "8g", 0, 0.5, 0.0975]], "relaxed_in": "r²SCAN", "starting_structure": "a calculated one, made by putting other elements into a structure from the Materials Project or the Crystallography Open Database and relaxing it with the learned potential PET-OMat"}, "ground_state": {"method": "r²SCAN", "program": "dft", "energy_above_hull_meV_per_atom": 21, "magnetic_order": "none"}, "notes_on_the_results": {"notes": ["Every transition is moved up by 1.37 eV, which makes the least direct gap 6.75 eV, as in HSE06. The band gap in HSE06 is 5.56 eV, and without phonons nothing is absorbed between the two.", "The transition across r²SCAN's least direct gap, at Γ, is weak: its Kane energy 2|p|²/m is 0.57 eV, as a mean over polarisations (0.86 across c and 0.00 along c). That is summed over the 2 transitions within about 0.03 eV of the lowest. The first transition at that point whose mean Kane energy is 1 eV or more lies 0.48 eV higher.", "The polarisations' onsets lie close together: their spread, from where one reaches 1 per μm to where all do, is 0.02 eV.", "Up to 14 eV, the mean ε₂, smoothed by 0.1 eV, has peaks of 1.1 at 9.5 eV, 1.0 at 11.4 eV and 1.1 at 12.2 eV."]}, "run_times": {"this_property": ["HSE06 single point with band energies (12 atoms, 25 k-points, bands at 4 k-points): 12 s on 16 vCPUs (Intel Xeon Platinum 8488C).", "r²SCAN single point with independent-particle optics (12 atoms, 100 k-points, 50-point k-mesh for the optics, 101 bands, k·p interpolation between the k-points): 19 s on 4 vCPUs (AMD EPYC).", "r²SCAN single point with independent-particle optics (12 atoms, 100 k-points, 1 k-point for the optics, 26 empty bands): 7 s on 4 vCPUs (AMD EPYC).", "Together these used 4.9 vCPU-minutes."]}}